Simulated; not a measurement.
{"formula": "BaLuCuFeO5", "space_group": "P4mm", "property": "band gap and magnetic moments under pressure", "method": {"name": "r²SCAN+U (U = 2.5 eV on Fe), from cells of slightly less and more volume with the shape and atoms relaxed, at 0 K", "program": "dft", "known_error": "In our tests of r²SCAN on nine mostly stiff crystals without moments, the gap's dE/d ln V was on average 1.0 eV from the measured one and its dE/dP 7 meV per GPa, though a soft crystal's error per GPa can be many times that, and those tests say nothing of a magnet's slopes."}, "notes": ["The remaining notes are on the crystal's structure and ground state.", "r²SCAN binds monovalent Cu in oxides too weakly against divalent Cu and the metal, by about 0.1 eV for each Cu atom in our test against measurement. So it makes Cu₂O unstable against CuO and Cu, though the real one is stable.", "r²SCAN+U can choose the wrong magnetic order, or give one to a crystal that really has none."], "caution": "Some of these results are doubtful; see the notes after them.", "structure": {"cell": {"a": 3.834, "c": 7.784}, "sites": [["Ba", "1a", 0, 0, 0], ["Lu", "1a", 0, 0, 0.4647], ["Cu", "1b", 0.5, 0.5, 0.26], ["Fe", "1b", 0.5, 0.5, 0.7043], ["O", "1b", 0.5, 0.5, 0.9424], ["O", "2c", 0.5, 0, 0.2809], ["O", "2c", 0.5, 0, 0.6346]], "relaxed_in": "r²SCAN+U (U = 2.5 eV on Fe)", "starting_structure": "a calculated one from the Materials Project"}, "values": {"gap_slope_with_pressure_meV_per_GPa": 5.4, "gap_slope_with_log_volume_eV": -0.53, "least_direct_gap_slope_with_log_volume_eV": null, "log_moment_slope_with_log_volume": 0.12, "hydrostatic_bulk_modulus_GPa": 98.8}, "ground_state": {"method": "r²SCAN+U", "program": "dft", "energy_above_hull_meV_per_atom": 2, "band_gap_eV": 0.46, "magnetic_order": "antiferromagnetic"}, "notes_on_the_results": {"notes": ["With 2% less and more volume (steps of 0.02 in ln V), and the shape and atoms relaxed, in the same magnetic order, the pressure changes by +2.14 and −1.81 GPa, which is a bulk modulus of 98.8 GPa. Each 1% of volume changes a by 0.09% and c by 0.82%.", "The r²SCAN+U gap changes by +10 meV when squeezed and by −12 meV when stretched, so dE/d ln V is −0.53 eV and dE/dP is 5.4 meV per GPa.", "The least direct gap changes by −16 meV when squeezed and by −7 meV when stretched. Those make no single slope. The squeezed side alone gives a dE/d ln V of 0.82 eV and the stretched side −0.35, and neither counts as a result.", "The integral of the spin density's size, which is 0.58 μB per atom, changes by −0.24% when squeezed and by +0.22% when stretched, so d ln m/d ln V is 0.12.", "A slope of under 1 eV in the volume is within the method's error, so even its sign is unsure.", "The remaining notes are on the crystal's structure and ground state.", "The crystal has moments on Cu, which has no U, and in our tests on such compounds the gap in r²SCAN+U was typically a third of HSE06's."]}, "run_times": {"this_property": ["r²SCAN+U relaxation in a fixed cell, 7 runs (18 atoms, 200 k-points, spin-polarised): from 22 s (2 steps) to 47 s (5 steps) on 16 vCPUs (AMD EPYC), summing to 3.9 min.", "r²SCAN+U single point with band energies, 3 runs (18 atoms, 200 k-points, bands at 31 k-points, spin-polarised): 27 to 33 s each on 16 vCPUs (AMD EPYC), summing to 89 s.", "Together these used 86 vCPU-minutes."]}}